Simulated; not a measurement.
{"formula": "BaCa2Pt7B2", "space_group": "R-3m", "property": "electric field gradients and quadrupole couplings", "method": {"name": "r²SCAN", "program": "dft", "known_error": "These runs use's own PAW data, which differ from the ground state's."}, "notes": ["The gradients are for atoms at rest. Vzz is the tensor's principal value of largest size. A coupling is the size of eQVzz/h, for the isotope's tabulated quadrupole moment Q (Stone, IAEA, INDC(NDS)-0833, 2021). A site's number counts its element's sites in the structure's order.", "Spin–orbit coupling is left out, which can move the gradients at and beside Pt. In our tests it moved some heavy elements' by next to nothing, and Bi's in Bi₂Se₃ by over half."], "caution": "Some of these results are doubtful; see the notes after them.", "values": {"sites": {"Ba": {"Vzz_1e21_V_per_m2": 24.9, "asymmetry": 0.0, "isotope": "137Ba", "quadrupole_coupling_size_MHz": 142, "highest_NQR_line_MHz": 71.0}, "Ca": {"Vzz_1e21_V_per_m2": 0.04}, "Pt1": {"Vzz_1e21_V_per_m2": -22.4, "asymmetry": 0.0, "Vzz_axis": "along c"}, "Pt2": {"Vzz_1e21_V_per_m2": -19.5, "asymmetry": 0.83, "Vzz_axis": "at 22° to its shortest bond (to B)"}, "B": {"Vzz_1e21_V_per_m2": -0.08, "asymmetry": 0.0, "isotope": "11B", "quadrupole_coupling_size_MHz": 0.074, "highest_NQR_line_MHz": 0.037}}}, "structure": {"cell": {"a": 5.604, "c": 22.762}, "sites": [["Ba", "3a", 0, 0, 0], ["Ca", "6c", 0, 0, 0.1468], ["Pt", "3b", 0, 0, 0.5], ["Pt", "18h", 0.1653, 0.8347, 0.4], ["B", "6c", 0, 0, 0.3306]], "relaxed_in": "r²SCAN", "starting_structure": "a calculated one from the Open Quantum Materials Database"}, "ground_state": {"method": "r²SCAN", "program": "dft", "energy_above_hull_meV_per_atom": 72, "magnetic_order": "none"}, "notes_on_the_results": {"notes": ["By Löwdin's projections in the DFT code, Pt1's d orbitals hold 9.09 electrons, and dxy + dx²−y² − (dxz + dyz)/2 − dz² is +0.12, with z along the axis of Vzz; Pt2's d orbitals hold 8.92 electrons, and dxy + dx²−y² − (dxz + dyz)/2 − dz² is +0.18, with z along the axis of Vzz. These counts move charge from anions to cations, so they compare only between sites with like neighbours, and to about 0.03 electron. A positive imbalance makes Vzz more positive, but uneven p orbitals, which aren't counted, often outweigh it.", "The gradient at Pt1 and Pt2 is what is left of large parts that cancel.", "At Ba, Ca and B, a coarser mesh of k-points may change the gradient by up to a quarter, or by 0.04 × 10²¹ V/m² where it is small.", "We haven't compared a gradient at Pt1 and Pt2 with measurement, so the known error doesn't cover it.", "At Ca the asymmetry comes out as 0.00, and 43Ca's coupling and highest NQR line as 0.037 and 0.008 MHz. Only Vzz is given as a value, and it shows only that the gradient is near zero, since in a metal so small a one may be mostly the k-mesh's noise.", "Where the asymmetry is near 1, Vzz's sign and axis say little."]}, "run_times": {"this_property": ["r²SCAN single point with electric field gradients (12 atoms, 1,323 k-points): 74 s on 4 vCPUs (Intel Xeon).", "r²SCAN single point with electric field gradients on a coarser k-mesh as a check (12 atoms, 500 k-points): 62 s on 4 vCPUs (Intel Xeon).", "r²SCAN single point (12 atoms, 500 k-points): 43 s on 4 vCPUs (Intel Xeon).", "Together these used 12 vCPU-minutes."]}}